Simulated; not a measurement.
{"formula": "YCoAg", "space_group": "Cmcm", "property": "relaxed structure and formation energy", "method": {"name": "r²SCAN", "program": "dft", "known_error": "On magnetic metals in our tests, it missed measured formation enthalpies by 0.08 eV per atom and volumes by 2% on average. Its competing phases and elements may have used any of our builds. Put on one zero, their energies agreed within 0.13 meV per atom in nine of ten, but about one magnetic run in fifty ended in another state."}, "notes": ["A learned potential took the relaxation's first steps, and DFT finished it. No distortion of lower symmetry was looked for, except any that an order of spins or orbitals brings, so the crystal may be unstable against one.", "The hull is built from a list of measured and predicted phases of these elements, in the same method. Most of those were relaxed by a learned potential and then loosely by DFT, which in a few left the potential's cell as it was.", "In our tests the cohesive energies of 22 transition metals missed by 0.4 eV per atom on average, and a compound carries its elements' errors in proportion.", "The states at the Fermi level are averaged over about 0.1 eV.", "The formation energy is relative to hcp Y (ferromagnetic in r²SCAN, unlike the real metal; the moments lower that metal by about 40 meV per Y atom), ferromagnetic fcc Co (lower in r²SCAN than its usual form) and fcc Ag.", "Our list of phases has no other structure of this formula, so none was compared.", "r²SCAN puts the magnetic metals Cr, Fe and Co too low in energy beside many of their compounds, so one that has been made can seem unstable, most of all where that element is among its competing phases. In our tests, the formation energies of CoSb, Co₂P, Zr₂Co, HfCo₂, FeGe, FeSi and Cr₃Si lay about 0.1 to 0.2 eV per atom above measured ones, but those of Pt's alloys with Cr or Fe (CrPt₃, FePt, FePt₃ and Fe₃Pt) lay about as far below.", "r²SCAN can give a metal moments that are too large, or that the real one lacks, and can choose the wrong order."], "values": {"formation_energy_eV_per_atom": -0.16, "energy_above_hull_meV_per_atom": 76, "cohesive_energy_eV_per_atom": 4.07, "band_gap_eV": 0.0, "states_at_fermi_level_per_eV_per_atom": 0.6, "unenhanced_sommerfeld_coefficient_mJ_per_K2_per_mol_of_atoms": 1.42, "density_g_per_cm3": 7.2, "volume_Å3_per_atom": 19.65, "magnetic_order": "antiferromagnetic", "kind_of_order_is_decided_in_this_method": true, "net_moment_μB_per_formula_unit": 0.0, "dimensions_of_bonding": 3, "is_polar": false, "nearest_neighbours_Å": {"Co–Co": 2.19, "Co–Ag": 2.8, "Y–Co": 2.91}, "neighbours": {"Y": "6 Co (4 at 2.91 and 2 at 2.92 Å) and 5 Ag (1 at 3.10 and 4 at 3.19 Å)", "Co": "2 Co at 2.19 Å (120° apart), 1 Ag at 2.80 Å and 6 Y (4 at 2.91 and 2 at 2.92 Å)", "Ag": "1 Co at 2.80 Å, 4 Ag at 3.04 Å and 5 Y (1 at 3.10 and 4 at 3.19 Å)"}, "shortest_distances_of_other_pairs_Å": {"Y–Y": 3.79}, "lowest_mixture_of_other_formulas": [{"formula": "Y3Co8", "space_group": "Im-3m", "share_of_atoms": 0.458, "formation_energy_eV_per_atom": -0.14, "structure_is_by_analogy": true}, {"formula": "YAg2", "space_group": "I4/mmm", "share_of_atoms": 0.375, "formation_energy_eV_per_atom": -0.315, "structure_is_from": "the Materials Project"}, {"formula": "YAg", "space_group": "Pm-3m", "share_of_atoms": 0.167, "formation_energy_eV_per_atom": -0.323, "structure_is_from": "the Materials Project"}], "energy_above_that_mixture_meV_per_atom": 76}, "structure": {"cell": {"a": 3.839, "b": 16.215, "c": 3.788}, "sites": [["Y", "4c", 0, 0.102, 0.25], ["Co", "4c", 0, 0.4661, 0.25], ["Ag", "4c", 0, 0.2932, 0.25]], "relaxed_in": "r²SCAN", "before_relaxation": {"source": "a calculated one from the Alexandria database", "space_group": "Cmcm", "cell": {"a": 3.767, "b": 16.373, "c": 3.813}, "sites": [["Y", "4c", 0, 0.1008, 0.25], ["Co", "4c", 0, 0.4661, 0.25], ["Ag", "4c", 0, 0.294, 0.25]]}}, "run_times": {"relaxation_and_ground_state": ["The learned potential PET-OMat, first guess at the structure, which DFT may not use (6 atoms): 8 s on 4 vCPUs (AMD EPYC).", "r²SCAN single point, 10 runs: from 9 s (6 atoms, 72 k-points, spin-polarised) to 43 s (6 atoms, 720 k-points, spin-polarised) on 4 vCPUs (AMD EPYC), summing to 3.4 min.", "r²SCAN single point, 5 runs (12 atoms, spin-polarised): from 10 s (168 k-points, light settings) to 28 s (378 k-points) on 16 vCPUs (AMD EPYC), summing to 85 s.", "r²SCAN relaxation, 4 runs (spin-polarised): from 13 s (6 atoms, 360 k-points, 6 steps) to 30 s (12 atoms, 168 k-points, 5 steps) on 16 vCPUs (AMD EPYC), summing to 75 s.", "r²SCAN single point (12 atoms, 168 k-points, spin-polarised, light settings): 38 s on 16 vCPUs (AMD EPYC).", "r²SCAN single point with band energies (12 atoms, 378 k-points, bands at 276 k-points, spin-polarised): 51 s on 16 vCPUs (AMD EPYC).", "Together these used 80 vCPU-minutes."]}}